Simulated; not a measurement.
{"formula": "Ba2UNpO6", "space_group": "C2/m", "property": "relaxed structure and formation energy", "method": {"name": "r²SCAN+U (U = 1 eV on uranium and 1 eV on Np)", "program": "dft", "known_error": "On 18 oxides and halides of Np and Pu in our tests, each left out of the fit of its elements' energies, it missed measured formation enthalpies by 0.04 eV per atom on average, but, partly against estimated enthalpies, it put some halides 0.05 to 0.27 too low."}, "notes": ["A learned potential took the relaxation's first steps, and DFT finished it. No distortion of lower symmetry was looked for, except any that an order of spins or orbitals brings, so the crystal may be unstable against one.", "The values with spin–orbit coupling rest on a further run, with no atom moved and the spins started along c. All the others leave it out.", "The hull is built from a list of measured and predicted phases of these elements, in the same method. Most of those were relaxed by a learned potential and then loosely by DFT, which in a few left the potential's cell as it was.", "The energies of the metals with a U, and of O₂, F₂ and Cl₂, each have a shift that is fitted to measured formation enthalpies.", "A label such as O1 counts that element's sites, in the structure's order.", "The formation energy is relative to bcc Ba, uranium's fitted energy, Np's fitted energy and O₂'s fitted energy.", "The moments on uranium and neptunium are the spins alone, without the orbital moment, which opposes the spin and is usually as large or larger. The real moments on uranium and neptunium, and their order, may be quite different, or they may vanish.", "Uranium and neptunium have no stable isotopes, so this crystal is radioactive.", "Its gap is called direct or indirect in the zone of the magnetic cell, which is twice as large as the crystal's primitive cell and folds its bands.", "The formation energy isn't corrected for spin–orbit coupling.", "In our tests on UO₂, CeO₂ and CeF₃, the gap in r²SCAN+U was about 1 to 3 eV too narrow (against the measured gaps in Chen and Kaltsoyannis, J. Phys. Chem. C 126, 11426, 2022; Lukens et al., Chemical Science, 2023; and Itoh et al., Journal of Luminescence, 2009).", "With spin–orbit coupling a gap in r²SCAN+U is usually too narrow, so it needn't be nearer the real one than the gap without.", "r²SCAN+U can choose the wrong magnetic order, or give one to a crystal that really has none."], "caution": "Some of these results are doubtful; see the notes after them.", "structure": {"cell": {"a": 10.772, "b": 6.233, "c": 6.297, "beta": 125.41}, "sites": [["Ba", "4i", 0.2486, 0, 0.738], ["U", "2a", 0, 0, 0], ["Np", "2d", 0, 0.5, 0.5], ["O", "4i", 0.2501, 0, 0.1666], ["O", "8j", 0.0482, 0.2494, 0.3003]], "relaxed_in": "r²SCAN+U (U = 1 eV on uranium and 1 eV on Np)", "before_relaxation": {"source": "a calculated one from the Alexandria database", "space_group": "I4/m", "cell": {"a": 6.211, "c": 8.961}, "sites": [["Ba", "4d", 0, 0.5, 0.25], ["U", "2a", 0, 0, 0], ["Np", "2b", 0, 0, 0.5], ["O", "4e", 0, 0, 0.2466], ["O", "8h", 0.1931, 0.2994, 0]]}}, "values": {"formation_energy_eV_per_atom": -3.444, "energy_above_hull_meV_per_atom": 0, "band_gap_eV": 1.28, "gap_is_direct": false, "least_direct_gap_eV": 1.32, "density_g_per_cm3": 8.15, "volume_Å3_per_atom": 17.23, "magnetic_order": "antiferromagnetic", "kind_of_order_is_decided_in_this_method": true, "net_moment_μB_per_formula_unit": 0.0, "band_gap_with_spin_orbit_eV": 1.11, "dimensions_of_bonding": 3, "is_polar": false, "nearest_neighbours_Å": {"Np–O": 2.25, "U–O": 2.25, "Ba–O": 2.69}, "neighbours": {"Ba": "11 O (5 at 2.69 to 2.81 and 6 at 3.17 to 3.49 Å) [1 more O at 3.61 Å]", "U": "6 O (2 at 2.25 and 4 at 2.26 Å) [UO₆ octahedron, angles 87 to 93°]", "Np": "6 O (4 at 2.25 and 2 at 2.26 Å) [NpO₆ octahedron]", "O1": "1 U at 2.25 Å, 1 Np at 2.26 Å and 3 Ba (1 at 2.69 and 2 at 3.17 Å)", "O2": "1 Np at 2.25 Å, 1 U at 2.26 Å and 4 Ba (2 at 2.79 to 2.81 and 2 at 3.44 to 3.49 Å)"}, "shortest_distances_of_other_pairs_Å": {"Ba–Np": 3.78, "Ba–U": 3.79}, "lowest_mixture_of_other_formulas": [{"formula": "BaNpO3", "space_group": "Pnma", "share_of_atoms": 0.5, "formation_energy_eV_per_atom": -3.444, "structure_is_by_analogy": true}, {"formula": "BaUO3", "space_group": "Pnma", "share_of_atoms": 0.5, "formation_energy_eV_per_atom": -3.439, "structure_is_from": "the Materials Project"}], "energy_above_that_mixture_meV_per_atom": -2}, "notes_on_the_results": {"notes": ["The crystal's relaxation began in space group I4/m with 10 atoms in the primitive cell, and didn't keep that symmetry.", "Through its 11 O, Ba shares faces with 4 Ba, 3 U and 3 Np, edges with 2 Ba, 1 U and 1 Np, and corners with 10 Ba. Through its 6 O, U shares faces with 6 Ba, edges with 2 Ba, and corners with 6 Np. Through its 6 O, Np shares faces with 6 Ba, edges with 2 Ba, and corners with 6 U.", "Another structure of this formula, one from Alexandria in space group I4/m, lies 7 meV per atom above the crystal.", "Occupations of the f shells' natural orbitals, out of 1 for each spin, with U = 1 eV on Np and 1 eV on uranium: U, majority 0.99 × 2, 0.14 × 2, 0.09, 0.05 × 2 and minority 0.10 × 2, 0.09, 0.05 × 2, 0.03, 0.00; Np, majority 0.99 × 3, 0.14 × 2, 0.13, 0.00 and minority 0.11 × 2, 0.10, 0.04 × 2, 0.03, 0.00. These 5f orbitals are found without spin–orbit coupling, which would mix them, so the real states are combinations of them.", "The electrons with a U may settle in several states, and this is the lowest that a search found in this cell. The orbitals with a U have less symmetry than the starting structure, and the atoms were free to follow. An order of f orbitals can distort a crystal far more here than it really does."]}, "run_times": {"relaxation_and_ground_state": ["The learned potential PET-OMat, first guess at the structure, which DFT may not use (10 atoms): 10 s on 4 vCPUs (AMD EPYC).", "r²SCAN+U single point, 11 runs: from 36 s (10 atoms, 5×5×5 k-mesh, light settings) to 4.6 min (10 atoms, 60 k-points, spin-polarised) on 4 vCPUs (Intel Xeon), summing to 23 min.", "r²SCAN+U single point, 15 runs (spin-polarised): from 36 s (10 atoms, 5×5×5 k-mesh, light settings) to 2.8 min (20 atoms, 72 k-points, light settings) on 16 vCPUs, summing to 20 min.", "r²SCAN+U search for the lowest filling of the orbitals, 3 runs (spin-polarised, light settings): from 56 s (10 atoms, 3×3×3 k-mesh) to 2.6 min (10 atoms, 16 k-points) on 4 vCPUs (Intel Xeon), summing to 5.1 min.", "r²SCAN+U relaxation, 7 runs (spin-polarised): from 1.7 min (10 atoms, 210 k-points, 2 steps) to 6.7 min (10 atoms, 5×5×5 k-mesh, 16 steps) on 16 vCPUs, summing to 26 min.", "r²SCAN+U single point with band energies, 3 runs (20 atoms, spin-polarised): from 19 s (24 k-points, bands at 14 k-points) to 2.7 min (105 k-points, bands at 125 k-points) on 16 vCPUs, summing to 3.9 min.", "r²SCAN+U+SOC single point with band energies, 2 runs (20 atoms, 24 k-points): 5.5 min (bands at 14 k-points) and 36 min (with a search for the band edges over many further k-points) on 16 vCPUs (Intel Xeon).", "Together these used 26 vCPU-hours."]}}